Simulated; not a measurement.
{"formula": "Ba2Ag2Se3", "space_group": "C2/m", "property": "band gap", "method": {"name": "HSE06, without phonons or spin–orbit coupling, but for the values that name the coupling", "program": "dft", "known_error": "In our tests on 80 compounds of Cu or Ag, HSE06 missed the measured gap by 0.35 eV on average, and was usually too narrow."}, "values": {"band_gap_eV": 2.05, "gap_type": "direct", "valence_top_at": "Γ", "conduction_bottom_at": "Γ", "least_direct_gap_eV": 2.05, "band_gap_with_spin_orbit_eV": 2.01}, "structure": {"cell": {"a": 16.231, "b": 4.383, "c": 12.949, "beta": 121.57}, "sites": [["Ag", "4i", 0.0391, 0, 0.3316], ["Ag", "4i", 0.4132, 0, 0.3312], ["Ba", "4i", 0.2637, 0, 0.6593], ["Ba", "4i", 0.4007, 0, 0.0452], ["Se", "4i", 0.0861, 0, 0.1593], ["Se", "4i", 0.1644, 0, 0.8208], ["Se", "4i", 0.387, 0, 0.5233]], "relaxed_in": "r²SCAN+rVV10", "starting_structure": "a calculated one from the Alexandria database"}, "ground_state": {"method": "r²SCAN+rVV10", "program": "dft", "energy_above_hull_meV_per_atom": 24, "band_gap_eV": 1.55, "magnetic_order": "none"}, "notes_on_the_results": {"notes": ["The gap with spin–orbit coupling is HSE06's, less the 0.04 eV that the coupling takes from the gap in r²SCAN on this structure."]}, "run_times": {"this_property": ["HSE06 single point with band energies (14 atoms, 36 k-points, bands at 3 k-points): 35 s on 16 vCPUs (AMD EPYC).", "r²SCAN single point (14 atoms, 36 k-points): 11 s on 4 vCPUs (AMD EPYC).", "r²SCAN single point (14 atoms, 108 k-points): 11 s on 16 vCPUs (AMD EPYC).", "r²SCAN single point with band energies (14 atoms, 36 k-points, bands at 63 k-points): 16 s on 16 vCPUs (AMD EPYC).", "r²SCAN single point with band energies (14 atoms, 36 k-points, bands at 5 k-points): 12 s on 4 vCPUs (AMD EPYC).", "r²SCAN+SOC single point with band energies (14 atoms, 36 k-points, with a search for the band edges over many further k-points): 28 s on 16 vCPUs (AMD EPYC).", "Together these used 26 vCPU-minutes.", "Of these, the runs added for a study of the band edges with spin–orbit coupling (methods run: r²SCAN, r²SCAN+SOC) used 16 vCPU-minutes.", "A calculation may also rest on runs that weren't added for it."]}}